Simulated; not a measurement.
{"formula": "C26H42N4", "space_group": "P-1", "property": "band gap under pressure", "method": {"name": "r²SCAN+rVV10, from cells of slightly less and more volume with the shape and atoms relaxed, at 0 K", "program": "dft", "known_error": "In our tests of r²SCAN on nine mostly stiff crystals without moments, the gap's dE/d ln V was on average 1.0 eV from the measured one and its dE/dP 7 meV per GPa, though a soft crystal's error per GPa can be many times that."}, "notes": ["Its molecules, chains or layers are only weakly bound to one another, so the modulus, and any slope per GPa, is rough.", "The remaining notes are on the crystal's structure and ground state.", "In a crystal of molecules, the gap in r²SCAN+rVV10 was typically 35 to 45% narrower than by G₀W₀ in our tests."], "caution": "Some of these results are doubtful; see the notes after them.", "structure": {"cell": {"a": 6.652, "b": 6.529, "c": 13.314, "alpha": 95.53, "beta": 97.83, "gamma": 103.08}, "sites": [["C", "2i", 0.0166, 0.5097, 0.197], ["C", "2i", 0.0833, 0.8198, 0.926], ["C", "2i", 0.0729, 0.3744, 0.4301], ["C", "2i", 0.1349, 0.6125, 0.5894], ["C", "2i", 0.1572, 0.6907, 0.843], ["C", "2i", 0.2584, 0.1351, 0.6754], ["C", "2i", 0.2043, 0.4845, 0.5179], ["C", "2i", 0.2791, 0.0444, 0.7768], ["C", "2i", 0.396, 0.0477, 0.6064], ["C", "2i", 0.3521, 0.6223, 0.8897], ["C", "2i", 0.3847, 1.0441, 0.245], ["C", "2i", 0.4647, 0.8667, 0.6557], ["C", "2i", 0.5123, 0.0938, 0.8224], ["H", "2i", 0.0436, 0.6082, 0.136], ["H", "2i", 0.0944, 0.091, 0.6389], ["H", "2i", 0.0243, 0.3964, 0.7402], ["H", "2i", 0.035, 0.7188, 0.9835], ["H", "2i", 0.0505, 0.1229, 0.1059], ["H", "2i", 0.1913, 0.115, 0.8281], ["H", "2i", 0.1622, 0.4676, 0.2249], ["H", "2i", 0.129, 0.276, 0.3756], ["H", "2i", 0.2062, 0.9556, 0.9649], ["H", "2i", 0.3053, 0.308, 0.6902], ["H", "2i", 0.309, 0.9893, 0.5295], ["H", "2i", 0.2376, 0.9524, 0.2626], ["H", "2i", 0.3103, 0.5156, 0.9461], ["H", "2i", 0.3495, 0.1759, 0.2072], ["H", "2i", 0.3629, 0.4653, 0.5332], ["H", "2i", 0.4124, 0.5376, 0.8307], ["H", "2i", 0.5344, 0.1698, 0.599], ["H", "2i", 0.4768, 0.7561, 0.9289], ["H", "2i", 0.4629, 0.2228, 0.396], ["H", "2i", 0.419, 0.7375, 0.1774], ["H", "2i", 0.5347, 0.0645, 0.9019], ["N", "2i", 0.1818, 0.8155, 0.7553], ["N", "2i", 0.2777, 0.7163, 0.6789]], "relaxed_in": "r²SCAN+rVV10", "starting_structure": "a measured one from the Crystallography Open Database"}, "values": {"gap_slope_with_pressure_meV_per_GPa": -46.8, "gap_slope_with_log_volume_eV": 0.54, "least_direct_gap_slope_with_log_volume_eV": 0.22, "hydrostatic_bulk_modulus_GPa": 11.6}, "ground_state": {"method": "r²SCAN+rVV10", "program": "dft", "energy_above_hull_meV_per_atom": 138, "band_gap_eV": 3.02, "magnetic_order": "none"}, "notes_on_the_results": {"notes": ["With 2% less and more volume (steps of 0.02 in ln V), and the shape and atoms relaxed, the pressure changes by +0.26 and −0.21 GPa, which is a bulk modulus of 11.6 GPa. Each 1% of volume changes a by 0.46%, b by 0.34% and c by 0.29%, and the angles too.", "The r²SCAN+rVV10 gap changes by −12 meV when squeezed and by +10 meV when stretched, so dE/d ln V is 0.54 eV and dE/dP is −46.8 meV per GPa.", "The least direct gap changes by −5 meV when squeezed and by +4 meV when stretched, so its dE/d ln V is 0.22 eV and its dE/dP is −18.8 meV per GPa.", "A slope of under 1 eV in the volume is within the method's error, so even its sign is unsure.", "The remaining notes are on the crystal's structure and ground state.", "The crystal's relaxation moved far from the starting structure.", "Its volume ends 7% smaller and its cell's b ends 10% shorter than in the measured structure from which it began. The calculation leaves out thermal and zero-point expansion."]}, "run_times": {"this_property": ["r²SCAN+rVV10 relaxation in a fixed cell, 11 runs (72 atoms, 84 k-points): from 29 s (5 steps) to 3.3 min (9 steps) on 16 vCPUs, summing to 18 min.", "r²SCAN+rVV10 single point with band energies, 3 runs (72 atoms, 18 k-points, bands at 62 k-points): 10 to 21 s each on 16 vCPUs, summing to 48 s.", "Together these used 5.0 vCPU-hours."]}}